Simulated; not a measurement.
{"formula": "LaFeGeN", "space_group": "P4/nmm", "property": "optical response and colour of a metal", "method": {"name": "r²SCAN", "program": "dft", "known_error": "In our tests on 21 metals, its reflectance near 633 nm missed the measured one by 4 percentage points in the median, but by 19 to 28 in copper, TiN and AuAl₂, and in an earlier test by 38 in VN."}, "notes": ["The spectrum is that of independent particles, without local fields or spin–orbit coupling. The free electrons' damping isn't calculated, but taken as 0.1 eV. The transitions between bands are smeared by 0.1 eV, and their lifetimes, which would smooth peaks and dips, are left out.", "A reflectance is a flat surface's at normal incidence, and the colour is that of its mirror reflection in daylight. They and ε are means over polarisations. The film is free-standing and has that mean ε, and the sunlight is AM1.5G. The sphere is far smaller than the wavelength, and a value for a range is a mean over photon energy. The dip is the lowest clear local minimum from 390 to 750 nm, and its place is only rough.", "These are the figures of the magnetic order that is given, and can change much with that order. The plasma energy and colour can be far off if the moments are false. r²SCAN misplaces the f levels of La, so the transitions from or to them are unreliable.", "The lowest plasmon is taken as the first energy at which ε₁ rises through zero with an ε₂ under 2, or under 5 if that zero is sharp. The strongest peak of energy loss can lie far higher. Over 8 eV ε₁ often grazes zero, so the plasmon can be many eV wide, and another zero could have counted. Its energy hasn't been tested against measurement.", "The remaining notes are on the crystal's structure and ground state.", "r²SCAN can give a metal moments that are too large, or that the real one lacks, and can choose the wrong order."], "values": {"unscreened_plasma_energy_of_free_electrons_eV": 3.31, "least_unscreened_plasma_energy_over_polarisations_eV": 2.08, "polarisation_of_plasmon_and_onset": "across c", "lowest_plasmon_eV": 14.08, "interband_onset_eV": null, "reflectance_percent": {"450 nm": 35, "550 nm": 35, "633 nm": 39, "650 nm": 38}, "permittivity_at_633_nm": {"ε1": 9.1, "ε2": 11}, "dip_in_reflectance": {"wavelength_nm": 510, "reflectance_percent": 31}, "interband_ε2": {"0.5 eV": 13, "0.75 eV": 9.1, "1 eV": 7.6, "1.25 eV": 7.5, "1.5 eV": 7.9, "2 eV": 11, "3 eV": 11, "5 eV": 8.2}, "colour_CIELAB": {"L*": 66, "a*": 7, "b*": 1, "C*": 7}, "sunlight_absorbed_by_an_opaque_piece_percent": 61, "daylight_through_a_10_nm_film_percent": 41, "width_of_hyperbolic_range_eV": 0.0, "absorption_of_a_small_sphere_in_water_um2_per_um3": {"400 to 700 nm": 14, "700 to 1350 nm": 8.1}, "mean_interband_ε2_from_800_to_2500_nm": 8.5}, "structure": {"origin_choice": 2, "cell": {"a": 3.823, "c": 8.977}, "sites": [["La", "2c", 0.25, 0.25, 0.3504], ["Fe", "2a", 0.75, 0.25, 0], ["Ge", "2c", 0.25, 0.25, 0.8365], ["N", "2c", 0.25, 0.25, 0.6223]], "relaxed_in": "r²SCAN", "starting_structure": "a guess, made by putting other elements into another crystal's structure, and relaxing or resizing it with learned potentials"}, "ground_state": {"method": "r²SCAN", "program": "dft", "energy_above_hull_meV_per_atom": 0, "magnetic_order": "ferromagnetic"}, "notes_on_the_results": {"notes": ["The free electrons' plasma energy is 3.31 eV (3.8 across c and 2.1 along c). The plasmon is given for light polarised across c, where the crystal conducts best. That polarisation's ε₁ first rises through zero at 1.12 eV, but with an ε₂ of 9.5 that is too damped to count as a plasmon. The lowest zero that is sharp, or has little loss, is the plasmon at 14.08 eV.", "Up to 8 eV, the mean ε₂ of the transitions between bands has local peaks of 12 at 2.1 eV and 11 at 3.0 eV. For light polarised across c, the ε₂ of the transitions between bands is already over 1 at 0.3 eV, the lowest energy that is looked at, so no onset is given. A clear window, in which it stays under 1 just above the plasmon, is looked for only where the plasmon lies under 5 eV.", "At 633 nm, depending on the polarisation, it reflects 37% across c and 45% along c, a contrast of 8 points.", "Between 0.5 and 5 eV, a small sphere of it in water absorbs with its most prominent peak at 2.24 eV, where its cross-section for each volume is 16 μm² per μm³ and ε is 2.5 + 7.2i for the polarisation that absorbs most. By 5 eV that cross-section has risen further, to 37. The sphere's plasmon needs ε₁ near −3.5 and a small ε₂.", "From 6.72 eV to 8 eV, the highest that is looked at, ε₁ is negative for one polarisation and positive for another, and that is the widest of several such stretches. But to count as hyperbolic it has to be larger in size than ε₂ in both, and no such range is 0.05 eV wide. Within that stretch it comes nearest at 7.24 eV, where ε is 0.53 + 5.9i across c and −0.87 + 6.4i along c."]}, "run_times": {"this_property": ["r²SCAN single point with independent-particle optics (8 atoms, 648 k-points, 74 empty bands, k·p interpolation between the k-points, spin-polarised): 55 min on 4 vCPUs (AMD EPYC)."]}}